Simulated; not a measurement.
{"material": "amorphous Zn₆₄Mg₃₀Sn₆ oxide", "family": "amorphous oxide semiconductors", "design": {"base": "Zn", "second": "Mg", "second_percent": 30, "third": "Sn", "third_percent": 6, "fourth": null, "fourth_percent": 0}, "nominal_atomic_percent": {"Mg": 14.56, "O": 51.46, "Sn": 2.91, "Zn": 31.07}, "method": "One cell of this glass, which learned potentials quenched from the melt and DFT then relaxed. One cell's values scatter about the glass's. Springs kept the hot anions from pairing. So fast a quench leaves more disorder than a real glass has, and the composition may really crystallise or unmix. VASP then calculated the cells in r²SCAN+rVV10 at one k-point, without spin. A cell counts as relaxed if no force is over 0.15 eV/Å. A learned potential proposes how the ions follow a strain or a field, and directions in which it slides are pinned. That can leave one cell's modulus a fifth too high. The moduli are Voigt's averages, an upper bound. Neighbours are counted within 1.32 times the cation's usual distance to its three nearest anions, and their means are over the cations. The mean bond length averages each kind of bond's median. The formation energy is from the elements' crystals and molecules, whose runs had their own cutoff and k-meshes, with no correction. The electrons' responses are plain r²SCAN's. ε∞ is from our DFT code, by perturbation theory on a 3×3×3 mesh, with the cells as VASP had relaxed them. The ions' part of κ is VASP's, with Born charges from a finite field at one k-point. The spectrum is VASP's, of independent electrons on a 3×3×3 mesh, with the empty bands raised by HSE06's shift. Tauc's line is fitted where α is 30,000 to 200,000 per cm, and no gap is given where it ends well below the cells' lowest transitions. The index is at 633 nm, from our DFT code's ε∞, with that spectrum's dispersion.", "check_against_measurements": {"summary": "Against measurements on dense films and bulk glasses of oxides and oxynitrides, this method's mean error, and its root-mean-square error in a change, were: density 1% low and 5% (45 cases); Young's modulus 18% low and 21% (29 cases); index 1% high and 3% (34 cases); dielectric constant κ 3% low and 37% (76 cases); Tauc gap 13% low and 23% (31 cases, and 1 with no value). Over amorphous materials of all sorts, they were 1% high and 2% for 50 bond lengths, and 1% high and 13% for 53 coordination numbers. No formation energy or thermal conductivity was compared. Those cases had ε∞ from VASP's finite field at one k-point, so the index and κ with our DFT code's ε∞ haven't been compared with measurements.", "properties": {"density": {"bar": "met", "least_change_taken_as_resolved": "12%"}, "Young's modulus": {"bar": "missed, with an error in a change of 21% (23% among films), against a bar of 11% and 64% for predicting no change", "least_change_taken_as_resolved": "26%"}, "refractive index": {"bar": "missed, with an error in a change of 4.1% among films, against a bar of 3.5% and 19% for predicting no change", "least_change_taken_as_resolved": "7%"}, "dielectric constant κ": {"bar": "missed, with an error in a change of 37% (45% among films), against a bar of 15% and 90% for predicting no change", "least_change_taken_as_resolved": "57%"}, "mean bond length": {"bar": "missed, with an error in a change of 2.7% among films, against a bar of 2% and 22% for predicting no change", "least_change_taken_as_resolved": "4%"}, "mean coordination number": {"bar": "missed, with an error in a change of 13% (15% among films), against a bar of 10% and 69% for predicting no change", "least_change_taken_as_resolved": "17%"}}}, "atoms_in_the_cell": {"Mg": 15, "O": 53, "Sn": 3, "Zn": 32}, "density_g_per_cm3": 4.981, "youngs_modulus_gpa": 104.412, "mean_coordination": 4.32, "mean_bond_length_angstrom": 1.995, "formation_energy_ev_per_atom": -1.937, "static_dielectric_constant": 13.45, "refractive_index": 2.015, "bulk_modulus_gpa": 104.291, "shear_modulus_gpa": 39.16, "electronic_dielectric_constant": 3.867, "hse06_gap_between_levels_at_gamma_ev": 2.553, "failures": [], "structure_from_the_learned_potential": {"cubic_cell_side_angstrom": 10.721, "positions_angstrom": {"Mg": [[8.822, 7.424, 1.194], [5.884, 6.568, 6.887], [9.365, 3.78, 5.935], [0.679, 6.994, 3.737], [9.954, 9.29, 6.649], [7.524, 1.003, 5.519], [7.129, 2.473, 2.615], [8.652, 1.373, 8.151], [0.385, 8.079, 9.206], [6.159, 6.947, 9.554], [9.99, 1.992, 3.077], [6.374, 3.957, 5.139], [3.362, 6.094, 1.447], [9.721, 2.319, 0.138], [7.933, 9.169, 9.045]], "O": [[8.869, 2.996, 1.723], [10.307, 3.681, 4.18], [9.316, 9.345, 2.02], [7.527, 2.962, 6.405], [2.912, 4.772, 0.024], [3.505, 1.779, 6.989], [7.318, 5.478, 8.619], [5.817, 0.071, 5.995], [5.311, 6.092, 0.459], [7.951, 2.729, 9.581], [2.75, 3.092, 3.95], [8.118, 5.562, 0.96], [10.2, 2.483, 7.292], [7.593, 6.392, 5.801], [0.433, 0.711, 4.236], [4.455, 0.196, 10.36], [8.92, 0.189, 6.569], [2.089, 1.626, 9.587], [4.922, 4.849, 6.086], [1.371, 8.637, 2.872], [0.205, 1.269, 1.42], [2.069, 4.478, 8.012], [1.762, 7.322, 8.064], [8.295, 1.281, 3.784], [5.617, 3.477, 1.451], [4.605, 7.704, 5.608], [7.298, 9.28, 4.328], [4.528, 6.553, 8.39], [1.199, 9.692, 10.314], [1.482, 5.714, 2.291], [7.309, 8.29, 0.01], [6.945, 7.249, 2.726], [0.885, 10.362, 7.103], [1.886, 6.017, 5.006], [5.596, 2.389, 4.125], [4.47, 5.491, 3.024], [10.033, 8.342, 4.931], [9.685, 0.58, 9.706], [9.576, 6.536, 3.062], [4.878, 9.293, 2.676], [3.442, 10.408, 4.793], [7.305, 4.444, 3.527], [10.572, 7.168, 0.169], [6.724, 0.744, 1.493], [3.025, 7.691, 0.23], [10.641, 4.002, 10.197], [3.047, 0.668, 2.136], [3.758, 9.682, 8.023], [4.979, 3.213, 8.865], [10.074, 5.335, 6.998], [6.596, 8.18, 7.955], [9.469, 8.238, 8.202], [7.057, 0.222, 8.758]], "Sn": [[8.271, 7.459, 4.297], [5.301, 9.343, 4.708], [6.357, 5.415, 2.047]], "Zn": [[8.64, 6.569, 7.554], [1.911, 0.872, 0.629], [0.066, 4.013, 8.24], [1.948, 3.483, 9.779], [10.559, 9.715, 3.569], [4.824, 4.199, 10.499], [4.325, 3.42, 2.966], [4.018, 1.412, 8.898], [2.911, 6.202, 9.347], [1.363, 4.394, 3.843], [8.25, 4.548, 10.148], [2.149, 1.341, 3.752], [10.154, 10.348, 0.61], [4.542, 1.567, 5.424], [5.719, 9.919, 7.807], [3.837, 5.927, 4.818], [3.758, 3.831, 7.28], [4.844, 0.482, 1.524], [7.884, 10.453, 2.75], [3.334, 9.351, 9.97], [6.835, 1.185, 10.353], [3.51, 7.88, 7.346], [10.61, 1.092, 6.042], [6.755, 3.601, 8.094], [0.706, 0.438, 8.836], [1.214, 5.946, 6.798], [6.116, 8.502, 1.427], [1.301, 8.159, 1.012], [9.152, 4.625, 2.746], [0.47, 5.381, 0.716], [2.945, 9.601, 3.002], [2.71, 10.659, 6.661]]}}, "structure_relaxed_by_dft": {"cubic_cell_side_angstrom": 10.686, "positions_angstrom": {"Mg": [[8.793, 7.398, 1.191], [5.861, 6.536, 6.86], [9.326, 3.78, 5.916], [0.676, 6.979, 3.737], [9.92, 9.257, 6.622], [7.502, 0.997, 5.503], [7.113, 2.464, 2.61], [8.611, 1.375, 8.12], [0.385, 8.059, 9.183], [6.148, 6.929, 9.517], [9.966, 1.984, 3.062], [6.356, 3.942, 5.12], [3.353, 6.073, 1.447], [9.687, 2.303, 0.13], [7.907, 9.16, 9.011]], "O": [[8.843, 2.978, 1.711], [10.276, 3.663, 4.174], [9.277, 9.293, 2.012], [7.502, 2.94, 6.38], [2.905, 4.75, 0.04], [3.471, 1.779, 6.954], [7.293, 5.462, 8.593], [5.798, 0.079, 5.969], [5.299, 6.09, 0.458], [7.934, 2.725, 9.544], [2.75, 3.08, 3.957], [8.097, 5.545, 0.958], [10.155, 2.479, 7.269], [7.559, 6.335, 5.778], [0.427, 0.715, 4.223], [4.435, 0.202, 10.338], [8.884, 0.182, 6.559], [2.076, 1.614, 9.548], [4.908, 4.829, 6.069], [1.352, 8.619, 2.868], [0.203, 1.254, 1.412], [2.058, 4.485, 7.998], [1.763, 7.314, 8.055], [8.279, 1.268, 3.772], [5.602, 3.462, 1.435], [4.587, 7.675, 5.592], [7.279, 9.237, 4.323], [4.521, 6.527, 8.366], [1.189, 9.657, 10.283], [1.486, 5.704, 2.293], [7.285, 8.259, 10.682], [6.923, 7.223, 2.713], [0.874, 10.322, 7.069], [1.883, 6.012, 4.999], [5.588, 2.375, 4.097], [4.459, 5.474, 3.012], [10.002, 8.3, 4.92], [9.634, 0.57, 9.673], [9.555, 6.508, 3.05], [4.865, 9.263, 2.661], [3.427, 10.373, 4.768], [7.294, 4.419, 3.514], [10.532, 7.134, 0.159], [6.71, 0.752, 1.491], [3.022, 7.668, 0.245], [10.596, 3.991, 10.16], [3.044, 0.675, 2.139], [3.745, 9.665, 8.001], [4.956, 3.195, 8.829], [10.034, 5.331, 6.965], [6.588, 8.149, 7.912], [9.442, 8.226, 8.185], [7.017, 0.239, 8.728]], "Sn": [[8.239, 7.415, 4.282], [5.286, 9.312, 4.688], [6.342, 5.392, 2.04]], "Zn": [[8.604, 6.568, 7.531], [1.912, 0.857, 0.628], [0.068, 4.009, 8.205], [1.948, 3.463, 9.756], [10.508, 9.692, 3.564], [4.821, 4.197, 10.451], [4.307, 3.4, 2.947], [4.005, 1.393, 8.856], [2.899, 6.171, 9.319], [1.362, 4.381, 3.851], [8.259, 4.542, 10.106], [2.153, 1.325, 3.761], [10.106, 10.3, 0.608], [4.527, 1.571, 5.403], [5.699, 9.89, 7.777], [3.828, 5.912, 4.799], [3.729, 3.816, 7.249], [4.836, 0.505, 1.532], [7.847, 10.403, 2.741], [3.327, 9.321, 9.947], [6.817, 1.206, 10.325], [3.506, 7.858, 7.325], [10.571, 1.101, 6.019], [6.73, 3.594, 8.064], [0.694, 0.433, 8.802], [1.198, 5.958, 6.782], [6.066, 8.441, 1.402], [1.289, 8.117, 1.02], [9.139, 4.61, 2.718], [0.467, 5.355, 0.724], [2.939, 9.555, 2.97], [2.69, 10.617, 6.624]]}}, "run_times": ["r²SCAN response to a field in our DFT code, 4 runs (99 to 103 atoms): 25 to 33 s each on one H100."]}